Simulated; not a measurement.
{"formula": "Ta2Ni3Ga", "space_group": "P6_3/mmc", "property": "plasma frequency and Fermi velocity", "method": {"name": "r²SCAN", "program": "The DFT code and BoltzTraP2 26.3.1", "known_error": "In our tests on 28 metals, its plasma frequencies missed the measured ones by 13% in the median and were mostly too high, most of all in the magnets Fe and FeSn, at 1.7 and 2.6 times the measured."}, "notes": ["BoltzTraP2 interpolated the bands from 675 irreducible k-points. The sums over the Fermi surface are at 300 K, without spin–orbit coupling. The plasma frequency is Drude's, unscreened. All electrons are taken to have one mean free path λ, which isn't calculated. Correlations that make electrons heavier are left out.", "These are the figures of the magnetic order that is given, and can change much with that order.", "The remaining notes are on the crystal's structure and ground state.", "The magnetic orders were compared without spin–orbit coupling, which is strong on Ta, and can change which is lowest."], "caution": "The crystal's structure or ground state is in some doubt; see the notes after the results.", "values": {"plasma_frequency_eV": 3.11, "rms_fermi_velocity_1e5_m_per_s": 2.18, "resistivity_times_mean_free_path_1e-16_ohm_m2": 13.0, "lowest_plasma_frequency_eV": 2.99, "highest_plasma_frequency_eV": 3.35, "resistivity_times_mean_free_path_along_best_axis_1e-16_ohm_m2": 12.2, "resistivity_times_mean_free_path_along_worst_axis_1e-16_ohm_m2": 13.4, "spin_polarisation_of_current_percent": 7}, "structure": {"cell": {"a": 4.866, "c": 7.732}, "sites": [["Ta", "4f", "1/3", "2/3", 0.0634], ["Ni", "6h", 0.829, 0.658, 0.25], ["Ga", "2a", 0, 0, 0]], "relaxed_in": "r²SCAN", "starting_structure": "a calculated one from the Materials Project"}, "ground_state": {"method": "r²SCAN", "program": "dft", "energy_above_hull_meV_per_atom": 32, "magnetic_order": "ferromagnetic"}, "notes_on_the_results": {"notes": ["The plasma frequency is 2.99 eV in the ab plane and 3.35 along c, with a root mean square of 3.11.", "The resistivity times λ is 13.4 × 10⁻¹⁶ Ω m² in the ab plane and 12.2 along c, with a harmonic mean of 13.0.", "The mean plasma frequency is 2.27 eV for the majority spin and 2.13 eV for the minority spin, which add in squares. In these sums the two spins have 0.83 and 0.21 states per eV and atom, with root-mean-square velocities of 1.78 and 3.31 × 10⁵ m/s. With one relaxation time, the current's spin polarisation is 7%, in favour of the majority spin.", "The remaining notes are on the crystal's structure and ground state.", "DFT often gives a metal weak moments that the real one lacks, so this one's may not be real."]}, "run_times": {"this_property": ["r²SCAN single point with band energies, 8 runs (12 atoms, 700 k-points, spin-polarised): from 13 s (bands at 56 k-points) to 75 s (bands at 320 k-points) on 16 vCPUs (AMD EPYC), summing to 4.5 min.", "BoltzTraP2, band interpolation and Boltzmann transport, 4 runs (12 atoms, 17 bands): from 5 s (56 irreducible k-points) to 10 s (675 irreducible k-points) on 4 vCPUs (Intel Xeon), summing to 26 s.", "Together these used 74 vCPU-minutes."]}}